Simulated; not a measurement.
{"formula": "KAgP2O6", "space_group": "P2_1/c", "property": "relaxed structure and formation energy", "method": {"name": "r²SCAN", "program": "dft", "known_error": "On oxides and halides in our tests, it missed measured formation enthalpies by 0.07 eV per atom and volumes by 1% on average. Its competing phases and elements may have used any of our builds. Put on one zero, their energies agreed within 0.13 meV per atom in nine of ten, but about one magnetic run in fifty ended in another state."}, "notes": ["A learned potential took the relaxation's first steps, and DFT finished it. No distortion of lower symmetry was looked for, except any that an order of spins or orbitals brings, so the crystal may be unstable against one.", "The hull is built from a list of measured and predicted phases of these elements, in the same method. Most of those were relaxed by a learned potential and then loosely by DFT, which in a few left the potential's cell as it was.", "In our tests the cohesive energies of 22 transition metals missed by 0.4 eV per atom on average, and a compound carries its elements' errors in proportion.", "A label such as P1 counts that element's sites, in the structure's order.", "The formation energy is relative to bcc K, fcc Ag, black P (measured enthalpies usually start from red P or else from white P, which lies higher) and O₂ molecules.", "Our list of phases has no other structure of this formula, so none was compared.", "r²SCAN puts Cu's and Ag's filled d levels too high, so such a compound's gap is typically 0.8 to 1.5 eV too narrow, and can close."], "structure": {"cell": {"a": 6.007, "b": 13.156, "c": 7.502, "beta": 94.71}, "sites": [["K", "4e", 0.2047, 0.1715, 0.2689], ["Ag", "4e", 0.311, 0.0264, 0.6925], ["P", "4e", 0.187, 0.6313, 0.8505], ["P", "4e", 0.3498, 0.674, 0.4953], ["O", "4e", 0.0393, 0.1518, 0.5898], ["O", "4e", 0.177, 0.6718, 0.6478], ["O", "4e", 0.2369, 0.6245, 0.3339], ["O", "4e", 0.2849, 0.527, 0.8631], ["O", "4e", 0.3675, 0.7051, 0.9559], ["O", "4e", 0.4206, 0.1449, 0.9341]], "relaxed_in": "r²SCAN", "before_relaxation": {"source": "a measured one from the Crystallography Open Database", "space_group": "P2_1/c", "cell": {"a": 6.037, "b": 13.175, "c": 7.49, "beta": 94.32}, "sites": [["K", "4e", 0.2033, 0.17, 0.2681], ["Ag", "4e", 0.3125, 0.028, 0.6953], ["P", "4e", 0.1857, 0.632, 0.8488], ["P", "4e", 0.3484, 0.6739, 0.4935], ["O", "4e", 0.0395, 0.1519, 0.5918], ["O", "4e", 0.1756, 0.6715, 0.6456], ["O", "4e", 0.2386, 0.6234, 0.3341], ["O", "4e", 0.2847, 0.5281, 0.8627], ["O", "4e", 0.3642, 0.7059, 0.9523], ["O", "4e", 0.4246, 0.1457, 0.9353]]}}, "values": {"formation_energy_eV_per_atom": -2.083, "energy_above_hull_meV_per_atom": 0, "cohesive_energy_eV_per_atom": 4.84, "band_gap_eV": 3.4, "gap_is_direct": true, "least_direct_gap_eV": 3.4, "density_g_per_cm3": 3.43, "volume_Å3_per_atom": 14.77, "magnetic_order": "none", "dimensions_of_bonding": 3, "is_polar": false, "nearest_neighbours_Å": {"P–O": 1.49, "Ag–O": 2.31, "K–O": 2.69}, "neighbours": {"K": "8 O at 2.69 to 3.19 Å [2 more O at 3.56 to 3.58 Å]", "Ag": "5 O at 2.31 to 2.56 Å", "P1 and P2": "4 O at 1.49 to 1.62 Å", "O1 and O6": "1 P at 1.49 Å, 1 Ag at 2.40 to 2.44 Å (P–O–Ag 113 to 128°) and 2 K at 2.69 to 2.96 Å", "O2 and O5": "2 P at 1.61 to 1.62 Å (129 to 135° apart) and 1 K at 3.18 to 3.19 Å", "O3": "1 P at 1.49 Å, 1 Ag at 2.31 Å (P–O–Ag 131°) and 1 K at 2.77 Å", "O4": "1 P at 1.49 Å, 2 Ag at 2.50 and 2.56 Å and 1 K at 2.74 Å"}, "shortest_distances_of_other_pairs_Å": {"K–P": 3.46, "K–Ag": 3.72, "Ag–Ag": 3.88}, "lowest_mixture_of_other_formulas": [{"formula": "AgPO3", "space_group": "P2_1/c", "share_of_atoms": 0.5, "formation_energy_eV_per_atom": -1.708, "structure_is_from": "the Materials Project"}, {"formula": "KPO3", "space_group": "P2_1/c", "share_of_atoms": 0.5, "formation_energy_eV_per_atom": -2.45, "structure_is_from": "the Materials Project"}], "energy_above_that_mixture_meV_per_atom": -4}, "measured": ["Measured at an unlisted temperature: a = 6.037 Å, b = 13.175 Å, c = 7.490 Å and β = 94.32° (Averbuch-Pouchot, Journal of Solid State Chemistry, 1993; COD 1509423). The relaxed volume is 0.5% smaller. In the measured cell, the relaxed fractional coordinates put every atom within 0.04 Å of its measured place.", "Measured: volume 14.85 Å³/atom (diffraction)."], "notes_on_the_results": {"notes": ["Through its 5 O, Ag shares an edge with 1 Ag, and corners with 5 P. Through its 4 O, P1 shares corners with 3 Ag and 2 P (P–O–P 129 to 135°). Through its 4 O, P2 shares corners with 2 Ag and 2 P (P–O–P 129 to 135°). That count leaves out K.", "The relaxed crystal is itself among the listed phases, one from the Materials Project, and the Materials Project or the COD lists a sample in its space group.", "No moments survive from a start with parallel spins.", "The band gap is direct, at Γ."]}, "run_times": {"relaxation_and_ground_state": ["The learned potential PET-MAD, first guess at the structure, which DFT may not use (40 atoms): 13 s on 4 vCPUs (Intel Xeon).", "r²SCAN single point (40 atoms, 18 k-points, spin-polarised): 58 s on 4 vCPUs (Intel Xeon 6975P-C).", "r²SCAN single point (40 atoms, 84 k-points): 19 s on 16 vCPUs (AMD EPYC).", "r²SCAN relaxation (40 atoms, 18 k-points, 7 steps): 86 s on 4 vCPUs (Intel Xeon Platinum 8488C).", "r²SCAN single point with band energies, 2 runs (40 atoms, 18 k-points): 11 s (bands at 5 k-points) and 33 s (bands at 74 k-points) on 16 vCPUs (AMD EPYC).", "Together these used 27 vCPU-minutes."]}}